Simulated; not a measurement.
{"formula": "KLiSbCl6", "space_group": "P-31c", "property": "refractive index and optical absorption", "method": {"name": "r²SCAN+rVV10 by independent particles, moved to HSE06's gap, without excitons, local fields, phonons or spin–orbit coupling", "program": "dft", "known_error": "We have no test on magnets, and in our tests on 54 other crystals with direct gaps over 1.2 eV, it missed the refractive index measured below the gap by 3% on average."}, "notes": ["In a magnet one shift for all transitions is crude, and those within an ion's own shell, which colour many such crystals, are missing. If p, d or f levels of Sb form a band edge, spin–orbit coupling mixes them, which can brighten a weak or forbidden transition, though not one that parity forbids.", "The onsets share the error of HSE06's gap. We have no test on such magnets, and in our tests on 44 magnetic insulators of 3d metals HSE06 missed the measured gap by 0.7 eV on average.", "The remaining notes are on the crystal's structure and ground state.", "r²SCAN+rVV10 can choose the wrong magnetic order, or give one to a crystal that really has none."], "caution": "The crystal's structure or ground state is in some doubt; see the notes after the results.", "structure": {"cell": {"a": 6.558, "c": 13.415}, "sites": [["K", "2b", 0, 0, 0], ["Li", "2c", "1/3", "2/3", 0.25], ["Sb", "2d", "2/3", "1/3", 0.25], ["Cl", "12i", 0.0029, 0.3707, 0.6416]], "relaxed_in": "r²SCAN+rVV10", "starting_structure": "a calculated one from the Alexandria database"}, "values": {"refractive_index_at_long_wavelengths": 1.82, "electronic_permittivity": 3.32, "refractive_index_at_589_nm": 1.89, "refractive_index_at_589_nm_by_polarisation": {"across c": 1.91, "along c": 1.86}, "birefringence_at_long_wavelengths": 0.029, "birefringence_at_589_nm": 0.046, "abbe_number": null, "onset_of_direct_absorption_at_1_per_μm_eV": 2.87, "onset_above_band_gap_eV": 2.07, "onset_of_direct_absorption_at_10_per_μm_eV": 4.81, "direct_absorption_at_589_nm_per_μm": 0, "efficiency_of_an_ideal_solar_cell_0.5_μm_thick_by_direct_absorption_percent": 1.1}, "ground_state": {"method": "r²SCAN+rVV10", "program": "dft", "energy_above_hull_meV_per_atom": 65, "magnetic_order": "ferromagnetic", "kind_of_order_is_decided_in_this_method": false}, "notes_on_the_results": {"notes": ["Every transition is moved up by 0.81 eV, which makes the least direct gap 2.81 eV, as in HSE06. The band gap in HSE06 is 0.79 eV, and without a phonon or the flip of a spin nothing is absorbed between the two.", "The transition across r²SCAN+rVV10's least direct gap, at Γ, is forbidden or nearly so: its Kane energy 2|p|²/m is under 0.01 eV. The first transition at that point whose mean Kane energy is 1 eV or more lies 2.13 eV higher.", "The polarisations' onsets lie close together: their spread, from where one reaches 1 per μm to where all do, is 0.06 eV.", "Up to 10 eV, the mean ε₂, smoothed by 0.1 eV, has peaks of 0.92 at 3.1 eV, 4.7 at 5.1 eV, 4.7 at 6.0 eV and 6.7 at 7.9 eV.", "The mean index rises by 0.0765 from 656 to 486 nm, for an Abbe number of 11.7, which doesn't count, since with the flip of a spin the crystal could absorb some of that light across its band gap.", "Sunlight (AM1.5G) offers 54.8 mA/cm² above the band gap of 0.79 eV, of which a film 500 nm thick on a mirror, with no reflection at its front, absorbs 2.6 by direct transitions. With only the radiative loss of a perfect absorber with that gap, a film's efficiency would be 1.1%.", "The remaining notes are on the crystal's structure and ground state.", "The magnetic order is undecided, since the lowest states are too close to rank with confidence.", "The gap depends on the order: in r²SCAN+rVV10 and on the same k-points, another state, with opposed spins and no net moment, has a gap that is 0.09 eV wider.", "In r²SCAN+rVV10, a gap as narrow as this crystal's is often half the real one, or less.", "By the formula's charges, its Sb has a partly filled s shell, so in the real crystal those ions may split into two valences, and have no moments. In our tests the lowest forms of BaBiO₃, SrBiO₃ and BiO₂ had two Bi sites and no moments."]}, "run_times": {"this_property": ["HSE06 single point with band energies (18 atoms, 32 k-points, bands at 1 k-point, spin-polarised): 48 s on 16 vCPUs (AMD EPYC).", "r²SCAN+rVV10 single point with independent-particle optics (18 atoms, 108 k-points, 159 bands, k·p interpolation between the k-points, spin-polarised): 55 s on 16 vCPUs (Intel Xeon).", "r²SCAN+rVV10 single point with independent-particle optics (18 atoms, 108 k-points, 1 k-point for the optics, 33 empty bands, spin-polarised): 42 s on 16 vCPUs (Intel Xeon).", "Together these used 39 vCPU-minutes."]}}